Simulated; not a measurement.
{"formula": "TlInSe2", "space_group": "I4/mcm", "property": "an insulator's quasiparticle gap, as photoemission measures it", "method": {"name": "G₀W₀, starting from the crystal as relaxed in r²SCAN+rVV10", "program": "dft", "settings": {"start": "r²SCAN"}, "as_run": ["G₀W₀ from r²SCAN, by the DFT code, on the structure that r²SCAN+rVV10 relaxed in the DFT code, with the screening's full dependence on frequency and without spin–orbit coupling or phonons."], "by_quantity": ["band gap, least direct gap: G₀W₀ from r²SCAN"], "in_general": "One step of many-body perturbation theory corrects a starting functional's band edges for screened exchange and correlation. Excitons, phonons and spin–orbit coupling, which usually lower absorption edges, are left out. Started from r²SCAN it averaged 0.1 eV above 24 simple solids' measured gaps, and started from HSE06 0.3, scattering by 0.2. From r²SCAN, shallow filled d levels left gaps too narrow, by 1.4 eV in CuCl and 0.5 in ZnO, probably partly because our basis is incomplete. The DFT code calculates the quasiparticle levels. Our own scripts extrapolate them in plane waves and k-points, interpolate the corrections onto the crystal's denser bands, and for heavy atoms may estimate spin–orbit coupling from its effect in r²SCAN."}, "notes": ["G₀W₀ from r²SCAN, by the DFT code, on the structure that r²SCAN+rVV10 relaxed in the DFT code, with the screening's full dependence on frequency and without spin–orbit coupling or phonons."], "structure": {"cell": {"a": 8.06, "c": 6.859}, "sites": [["Tl", "4a", 0, 0, 0.25], ["In", "4b", 0, 0.5, 0.25], ["Se", "8h", 0.1736, 0.6736, 0]], "relaxed_in": "r²SCAN+rVV10", "starting_structure": "a measured one from the Crystallography Open Database"}, "values": {"band_gap_by_G₀W₀_from_r²SCAN_in_eV": 1.55, "least_direct_gap_by_G₀W₀_from_r²SCAN_in_eV": 1.55, "excess_of_the_least_direct_gap_over_the_band_gap_by_G₀W₀_from_r²SCAN_in_eV": 0}, "notes_on_the_results": {"notes": ["Band gap by G₀W₀: 1.55 eV, direct, at the zone-boundary point k = (1, 0, 0). Here k is in the reciprocal axes of the conventional cell.", "In r²SCAN without rVV10, G₀W₀'s two edge states lie 0.95 eV apart. With bare exact exchange in place of r²SCAN's exchange and correlation they would lie 5.5 eV apart, so screening takes back 4.0 eV. The quasiparticles' weights Z are 0.77 at the top and 0.81 at the bottom.", "Convergence: 64 k-points, with the screening and the empty bands cut off at 100 eV, give an unconverged 1.33 eV. Extrapolating the mesh, from 32 and 64 points, changes that by −0.02 eV. Extrapolating the basis, by runs with harder PAW files and cutoffs of up to 260 eV on a coarser mesh, and by a remainder that is fitted to higher cutoffs in small cells, changes it by +0.25 eV. The numerical error is about ±0.06 eV, mostly from the basis.", "Spin–orbit coupling narrows r²SCAN's gap by 0.22 eV, and with its effect on each edge G₀W₀ would give about 1.33 eV."], "on_the_method": {"caveats": ["The numerical error is about ±0.06 eV, mostly from the basis."], "uncertainty_of_the_calculation": {"band gap": "0.06 eV"}}}, "run_times": {"this_calculation": ["G₀W₀@r²SCAN quasiparticle energies with their ground state, 4 runs (8 atoms): from 44 s (4 k-points, 564 bands, 100 eV screening cutoff) to 4.8 min (32 k-points, 564 bands, 100 eV screening cutoff) on 4 vCPUs (Intel Xeon), summing to 12 min.", "G₀W₀@r²SCAN quasiparticle energies with their ground state, 2 runs (8 atoms): 2.4 min (4×4×4 k-mesh, 564 bands, 100 eV screening cutoff) and 7.6 min (4 k-points, 2,195 bands, 260 eV screening cutoff) on 16 vCPUs (AMD EPYC).", "r²SCAN single point, 2 runs (8 atoms): 8 s (45 k-points) and 11 s (192 k-points) on 4 vCPUs (Intel Xeon).", "r²SCAN single point with band energies, 2 runs (8 atoms, 5×5×5 k-mesh): 7 s (bands at 3 k-points) and 16 s (bands at 59 k-points) on 4 vCPUs (Intel Xeon).", "r²SCAN+SOC single point with band energies (8 atoms, 4×4×4 k-mesh, with a search for the band edges over many further k-points): 42 s on 16 vCPUs (AMD EPYC).", "Together these used 3.7 vCPU-hours."]}}